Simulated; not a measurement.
{"series": "Cu through openings in monolayer 1T-HfSe₂", "what_changes": "the opening", "about": "These values are gathered from the members' own records, and the series may have further members that aren't given here. A pair of members is compared in the methods that have both. The methods disagree on it if two put it in opposite orders, each by more than any stated margin, and it's otherwise too close to tell if one is within that margin. Signs are counted likewise. A percentage is null where the mean size is within the margin. Agreement between methods doesn't show that they're right.", "quantities": [{"quantity": "the barrier for one neutral atom to pass through, from where it lands on the upper face (0 where it falls into the opening; a low one can hide a deep trap, as it leaves out the energy to get away), in eV", "methods_and_checks": ["Plane-wave PAW DFT in our DFT code, on a neutral, free-standing sheet. r²SCAN+rVV10 (in TaS₂ and NbS₂, rev-vdW-DF2) relaxed the minima and paths, which the learned potential PET-MAD-S 1.6 proposed, and the other functionals are single points at its structures. The barriers are unchecked, as we found no measured one for a metal's passage through a known opening. Against related measurements, mostly on supported sheets or bulk crystals, r²SCAN+rVV10 missed two of our marks. Taking a top under the free atom's energy plus 0.3 eV as passable, it gave 4 of 5 reported outcomes (3 of them inferred with DFT's help), but not the only one that was blocked, Au at bilayer silica. For K on graphene it gave a binding 46% (0.46 eV) stronger, and a height just over 7% lower, than those on graphite, against marks of 25% and 7%. It met our marks on 6 bond lengths in graphene's holes (1.2% off on average; 4 are EXAFS fits of N-doped carbon powders) and on adatoms' sites and magnetism (5 of 6 right, but not Co's site). The search can miss a lower path or minimum. A second one, with other random starts and twice the effort, moved 5 of 58 random cases' barriers by over 0.1 eV: one down by 0.4 eV (53%), and four up by 8 to 14%. Another learned potential led DFT to a barrier over 0.1 eV lower in 2 of 27 (by 4 to 5%), and to such a deeper minimum in 1 of 28 (by 7% of its binding). Cells about twice as large moved 10 barriers by 0.05 eV on average (1.5% of their mean, but 45% of the smallest), and their binding energies by up to 7%, though the cases that depend most on the k-mesh weren't among them. In 4 cases VASP, on the same structures, differed by up to 0.02 eV in the barrier (at most 8%) and up to 0.13 eV in the binding energy (29% of that one)."], "members": [{"member": "no defect", "note": "The finer k-mesh moved r²SCAN+rVV10's barrier from 1.75 to 2.15 eV, so it probably depends on the cell's size too. On that mesh the guest leaves a band partly filled, which at this coverage costs an energy that a lone atom wouldn't pay.", "r²SCAN+rVV10": 2.15, "HSE06+rVV10": 2.19, "rev-vdW-DF2": 1.8, "RPBE": 1.9}, {"member": "one Se vacancy in the upper face", "r²SCAN+rVV10": 0.99, "HSE06+rVV10": 1.16, "rev-vdW-DF2": 1.04, "RPBE": 1.26}, {"member": "two Se vacancies, one in each face and as close as they can be", "note": "In r²SCAN+rVV10 the opening holds the atom 1.1 eV more tightly than the perfect sheet does, so getting away costs more than passing. ", "r²SCAN+rVV10": 0.72, "HSE06+rVV10": 0.69, "rev-vdW-DF2": 0.51, "RPBE": 0.66}], "agreement": {"margin": 0.1, "all methods": {"on_each_member's_sign": {"agree": 3, "disagree": 0}, "on_each_pair's_order": {"agree": 3, "disagree": 0}}, "HSE06+rVV10 against r²SCAN+rVV10": {"on_each_member's_sign": {"agree": 3, "disagree": 0}, "on_each_pair's_order": {"agree": 3, "disagree": 0}, "mean_difference": 0.06, "mean_absolute_difference_as_percent_of_the_mean_size": 6.2, "mean_absolute_difference_in_changes_between_members_as_percent_of_their_mean_size": 14.0}, "rev-vdW-DF2 against r²SCAN+rVV10": {"on_each_member's_sign": {"agree": 3, "disagree": 0}, "on_each_pair's_order": {"agree": 3, "disagree": 0}, "mean_difference": -0.17, "mean_absolute_difference_as_percent_of_the_mean_size": 15.8, "mean_absolute_difference_in_changes_between_members_as_percent_of_their_mean_size": 28.0}, "RPBE against r²SCAN+rVV10": {"on_each_member's_sign": {"agree": 3, "disagree": 0}, "on_each_pair's_order": {"agree": 3, "disagree": 0}, "mean_difference": -0.0133, "mean_absolute_difference_as_percent_of_the_mean_size": 15.0, "mean_absolute_difference_in_changes_between_members_as_percent_of_their_mean_size": 36.4}}}, {"quantity": "the atom's binding energy in the deepest minimum that was found at the opening with the sheet's atoms in their places, from the free atom (positive where it binds), in eV", "methods_and_checks": ["Plane-wave PAW DFT in our DFT code, on a neutral, free-standing sheet. r²SCAN+rVV10 (in TaS₂ and NbS₂, rev-vdW-DF2) relaxed the minima and paths, which the learned potential PET-MAD-S 1.6 proposed, and the other functionals are single points at its structures. The barriers are unchecked, as we found no measured one for a metal's passage through a known opening. Against related measurements, mostly on supported sheets or bulk crystals, r²SCAN+rVV10 missed two of our marks. Taking a top under the free atom's energy plus 0.3 eV as passable, it gave 4 of 5 reported outcomes (3 of them inferred with DFT's help), but not the only one that was blocked, Au at bilayer silica. For K on graphene it gave a binding 46% (0.46 eV) stronger, and a height just over 7% lower, than those on graphite, against marks of 25% and 7%. It met our marks on 6 bond lengths in graphene's holes (1.2% off on average; 4 are EXAFS fits of N-doped carbon powders) and on adatoms' sites and magnetism (5 of 6 right, but not Co's site). The search can miss a lower path or minimum. A second one, with other random starts and twice the effort, moved 5 of 58 random cases' barriers by over 0.1 eV: one down by 0.4 eV (53%), and four up by 8 to 14%. Another learned potential led DFT to a barrier over 0.1 eV lower in 2 of 27 (by 4 to 5%), and to such a deeper minimum in 1 of 28 (by 7% of its binding). Cells about twice as large moved 10 barriers by 0.05 eV on average (1.5% of their mean, but 45% of the smallest), and their binding energies by up to 7%, though the cases that depend most on the k-mesh weren't among them. In 4 cases VASP, on the same structures, differed by up to 0.02 eV in the barrier (at most 8%) and up to 0.13 eV in the binding energy (29% of that one)."], "members": [{"member": "no defect", "note": "The finer k-mesh moved r²SCAN+rVV10's barrier from 1.75 to 2.15 eV, so it probably depends on the cell's size too. On that mesh the guest leaves a band partly filled, which at this coverage costs an energy that a lone atom wouldn't pay.", "r²SCAN+rVV10": 2.87, "HSE06+rVV10": 2.43, "rev-vdW-DF2": 2.54, "RPBE": 1.99}, {"member": "one Se vacancy in the upper face", "r²SCAN+rVV10": 3.71, "HSE06+rVV10": 3.32, "rev-vdW-DF2": 3.31, "RPBE": 2.75}, {"member": "two Se vacancies, one in each face and as close as they can be", "r²SCAN+rVV10": 4.0, "HSE06+rVV10": 3.43, "rev-vdW-DF2": 3.54, "RPBE": 2.93}], "agreement": {"margin": 0.1, "all methods": {"on_each_member's_sign": {"agree": 3, "disagree": 0}, "on_each_pair's_order": {"agree": 3, "disagree": 0}}, "HSE06+rVV10 against r²SCAN+rVV10": {"on_each_member's_sign": {"agree": 3, "disagree": 0}, "on_each_pair's_order": {"agree": 3, "disagree": 0}, "mean_difference": -0.467, "mean_absolute_difference_as_percent_of_the_mean_size": 13.2, "mean_absolute_difference_in_changes_between_members_as_percent_of_their_mean_size": 15.9}, "rev-vdW-DF2 against r²SCAN+rVV10": {"on_each_member's_sign": {"agree": 3, "disagree": 0}, "on_each_pair's_order": {"agree": 3, "disagree": 0}, "mean_difference": -0.397, "mean_absolute_difference_as_percent_of_the_mean_size": 11.2, "mean_absolute_difference_in_changes_between_members_as_percent_of_their_mean_size": 11.5}, "RPBE against r²SCAN+rVV10": {"on_each_member's_sign": {"agree": 3, "disagree": 0}, "on_each_pair's_order": {"agree": 3, "disagree": 0}, "mean_difference": -0.97, "mean_absolute_difference_as_percent_of_the_mean_size": 27.5, "mean_absolute_difference_in_changes_between_members_as_percent_of_their_mean_size": 16.8}}}]}